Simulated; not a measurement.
{"material": "amorphous SiO₂/largely crystalline HfO₂ with an oxide layer of 75% Tl and 25% Al", "family": "dipole layers between amorphous silica and largely crystalline hafnia", "design": {"dopant": "Al", "codopant": "Tl", "share": 75}, "added_cations_1e14_per_cm2": {"Al": 1.81, "Tl": 5.44}, "method": "Learned potentials made this structure. NEP89 quenched the two films, and PET-MAD relaxed them, and then, with every mass set to 25 u, melted the middle of the stack at 5000 K, held it at 3200 K for 4.5 ps, cooled it to 1400 K in 9 ps and then to 100 K, and relaxed it. r²SCAN at 500 eV (PAW, Γ point, dipole correction) then relaxed it for up to 12 steps, towards 0.12 eV/Å. Atoms tagged 0 stayed where the potentials put them, and those tagged 2 moved as one body. The undoped stacks' and crystalline oxides' values were calculated beforehand in the DFT code, with the same PAW files. A threshold shift is the vacuum step of a blank, which is the same stack with a layer of HfO₂, less this stack's.", "check_against_measurements": "This method missed its check: for six elements, differences between mean shifts were 0.32 V off, where 0.25 was allowed and predicting no change gives 0.44. That supports a large change's direction, and not its size. The other quantities are unchecked. Measured with Al alone, in other stacks: +40 mV for each 10¹⁴/cm² (Suarez-Segovia et al., IEEE Electron Device Letters), and +0.12 V for 0.56 nm of its oxide (Zheng et al., IEEE Transactions on Electron Devices, 2022). No measured shift was compared for Tl.", "limits": "There is no silicon channel, gate metal or fixed charge, and the layer was put at the interface by hand. The potentials have no explicit long-range electrostatics. PET-MAD's energies favour large dipoles more than r²SCAN's do, so it probably exaggerates differences between layers. The slab's free faces can set its gap. The melt's height is fixed by an assumed volume for each oxide, which the added thickness mostly repeats.", "note": "This is one small glass. Its step scatters from glass to glass by 0.6 to 1.2 V, depending on the layer, so only the mean of many is a prediction. A state's shares are as the DFT code divides it among the atoms, and another division would give other shares.", "zero_of_the_shifts": "The blank only adds HfO₂ to HfO₂, which should shift nothing, yet its vacuum step lies 0.26 ± 0.05 V from that of the stack with no layer, for an unknown cause. So the zero of these shifts is unsure by about that much, and those from the blank were mostly more negative than the measured ones.", "threshold_shift_of_all_cells_V": {"mean": -1.077, "standard_error": 0.091, "cells": 123, "mean_from_the_stack_with_no_layer": -0.815}, "r2SCAN": {"vacuum_step_hafnia_less_silica_eV": -1.515, "slab_gap_eV": 3.909, "highest_filled_state_shares": {"O": 0.7, "Si": 0.01, "Hf": 0.03, "Al": 0.0, "Tl": 0.26}, "lowest_empty_state_shares": {"O": 0.4, "Si": 0.0, "Hf": 0.56, "Al": 0.0, "Tl": 0.04}, "threshold_shift_V": 0.768, "largest_force_left_eV_per_angstrom": 0.201, "dopants": {"Al": {"effective_coordination_number": 3.97, "oxygen_bond_angstrom": 1.756, "share_of_its_oxygens_on_Si": 0.43, "share_of_its_oxygens_on_Hf": 0.43}, "Tl": {"effective_coordination_number": 3.99, "oxygen_bond_angstrom": 2.707, "share_of_its_oxygens_on_Si": 0.55, "share_of_its_oxygens_on_Hf": 0.5}}, "Si_O_Si_bridges": 44, "oxygens_on_one_Si": 8, "O_O_bonds": 0}, "structure_from_the_learned_potentials": {"cell_angstrom": [10.5, 10.5, 29.0], "elements": "O Si Si O Si Si O O O O O O O O Si Si O Si O O Si O Si O O O O O O O O O Si Si Si Si O Si O O O O O O O O O Si Si Si O O Si O Si Si Si O O Si O Si O O O O O O O O Si O O O O Hf O Hf Hf O O Hf O O Hf O O O O O O O O O Hf O O O O Hf Hf O Hf Hf Hf O O Hf O Hf O O Hf Hf Hf O Hf O Hf Hf O Hf O O O O O O O O O O O O Hf O O Hf O O Hf Hf O O O Al Tl Tl Tl O Al O Tl O Tl O Tl O", "tags": "00111101010010011110101010000111100000111001111110000100010111100000100121211221211121122222111212121221122221222221121211111112212111122221121211111111111111", "positions_angstrom": [[3.792, 8.636, 7.736], [7.759, 6.128, 6.002], [9.73, 1.248, 9.592], [5.199, 9.386, 12.283], [0.093, 8.718, 9.092], [1.246, 7.984, 11.976], [2.529, 9.743, 5.806], [4.14, 4.867, 9.896], [0.84, 8.974, 7.61], [9.636, 7.414, 8.981], [9.82, 1.981, 8.138], [0.315, 0.647, 6.118], [1.02, 8.462, 10.418], [5.934, 2.507, 5.712], [5.158, 8.145, 8.477], [8.142, 2.103, 12.042], [1.937, 6.469, 11.921], [3.213, 1.092, 9.145], [6.63, 1.725, 12.568], [5.305, 6.587, 8.094], [1.525, 3.003, 10.697], [7.894, 6.068, 7.614], [5.302, 4.089, 10.728], [7.062, 10.428, 5.666], [6.048, 2.882, 9.95], [6.581, 5.103, 5.554], [7.075, 1.338, 7.864], [5.059, 8.904, 5.429], [7.426, 7.683, 5.594], [5.096, 8.334, 10.044], [2.229, 9.016, 12.737], [6.149, 0.24, 10.178], [7.967, 5.103, 11.273], [0.003, 4.905, 6.141], [1.467, 10.311, 6.891], [2.9, 5.617, 5.936], [6.392, 8.9, 7.734], [5.436, 4.038, 6.02], [4.817, 3.608, 12.186], [6.389, 5.261, 10.946], [0.905, 4.506, 10.426], [0.161, 3.307, 5.988], [8.515, 2.015, 5.815], [8.29, 6.37, 12.176], [1.922, 3.496, 12.256], [8.401, 1.621, 10.465], [2.819, 2.474, 9.908], [1.207, 5.018, 11.989], [6.078, 1.485, 9.126], [7.073, 1.446, 6.246], [10.377, 5.223, 7.74], [4.625, 1.343, 8.444], [3.629, 8.592, 6.1], [8.764, 5.026, 9.877], [6.535, 8.962, 6.095], [9.963, 1.967, 6.518], [4.356, 5.309, 8.359], [0.454, 1.809, 10.526], [9.2, 5.596, 5.42], [5.172, 2.29, 13.095], [3.513, 10.425, 10.263], [4.963, 9.793, 10.746], [9.806, 10.132, 9.405], [1.372, 5.433, 5.468], [4.016, 4.548, 5.348], [2.956, 5.472, 7.561], [5.168, 4.098, 7.635], [2.117, 0.875, 7.965], [0.081, 5.099, 13.13], [3.246, 7.139, 5.528], [9.157, 5.873, 8.593], [8.239, 3.724, 12.074], [4.312, 7.516, 23.652], [1.281, 1.22, 19.467], [0.814, 10.33, 23.607], [3.784, 9.805, 13.611], [4.466, 8.339, 14.906], [0.814, 3.71, 22.117], [4.314, 8.962, 22.13], [0.89, 9.005, 20.047], [6.066, 5.125, 21.635], [6.348, 6.917, 19.139], [7.567, 8.85, 19.951], [5.821, 8.516, 18.047], [4.313, 3.71, 22.119], [8.355, 6.454, 19.566], [9.59, 2.713, 18.642], [6.066, 10.375, 21.645], [0.813, 5.076, 23.592], [7.811, 10.33, 23.606], [7.816, 5.077, 23.592], [2.564, 5.124, 21.636], [1.022, 3.948, 20.029], [4.135, 1.146, 19.372], [5.975, 10.151, 19.353], [7.811, 2.272, 23.648], [5.849, 3.124, 17.565], [7.811, 7.517, 23.65], [5.256, 2.709, 14.66], [6.062, 6.372, 23.222], [9.599, 8.083, 19.246], [4.311, 2.27, 23.65], [0.814, 8.964, 22.132], [2.636, 2.76, 19.037], [6.112, 2.862, 19.481], [2.564, 2.596, 21.834], [9.564, 7.849, 21.84], [7.813, 8.963, 22.131], [9.562, 10.376, 21.65], [9.611, 4.751, 19.289], [6.062, 7.849, 21.839], [2.563, 10.376, 21.647], [9.563, 6.371, 23.222], [9.562, 1.129, 23.231], [2.563, 6.372, 23.222], [0.52, 6.475, 19.353], [2.435, 5.822, 19.654], [0.813, 2.272, 23.646], [9.653, 1.086, 19.639], [6.063, 1.125, 23.228], [9.186, 1.372, 13.008], [2.567, 10.094, 19.505], [10.406, 7.89, 12.89], [2.576, 4.648, 18.166], [9.558, 10.101, 18.463], [9.302, 4.972, 17.347], [4.267, 3.651, 20.028], [9.562, 2.597, 21.836], [4.317, 10.328, 23.604], [4.376, 6.419, 19.319], [4.314, 5.076, 23.592], [6.812, 6.184, 17.372], [4.317, 9.15, 20.084], [3.818, 0.251, 15.444], [4.431, 9.206, 16.684], [9.564, 5.124, 21.634], [6.061, 2.597, 21.835], [7.812, 3.711, 22.117], [2.564, 7.85, 21.84], [7.297, 1.209, 19.553], [4.677, 1.887, 16.398], [2.563, 1.127, 23.229], [5.595, 0.312, 17.317], [0.813, 7.516, 23.651], [7.707, 3.902, 20.0], [9.494, 6.463, 13.446], [0.002, 9.566, 16.212], [4.445, 5.34, 16.606], [5.941, 6.581, 13.578], [2.942, 2.322, 17.132], [8.476, 6.368, 16.656], [4.025, 1.184, 12.905], [0.566, 2.439, 14.242], [2.748, 9.236, 17.693], [8.227, 9.611, 13.157], [9.337, 7.768, 17.329], [8.425, 2.879, 16.45], [8.61, 6.507, 14.924]]}, "structure_after_r2SCAN": {"cell_angstrom": [10.5, 10.5, 29.0], "elements": "O Si Si O Si Si O O O O O O O O Si Si O Si O O Si O Si O O O O O O O O O Si Si Si Si O Si O O O O O O O O O Si Si Si O O Si O Si Si Si O O Si O Si O O O O O O O O Si O O O O Hf O Hf Hf O O Hf O O Hf O O O O O O O O O Hf O O O O Hf Hf O Hf Hf Hf O O Hf O Hf O O Hf Hf Hf O Hf O Hf Hf O Hf O O O O O O O O O O O O Hf O O Hf O O Hf Hf O O O Al Tl Tl Tl O Al O Tl O Tl O Tl O", "tags": "00111101010010011110101010000111100000111001111110000100010111100000100121211221211121122222111212121221122221222221121211111112212111122221121211111111111111", "positions_angstrom": [[3.792, 8.636, 7.736], [7.759, 6.128, 6.002], [9.752, 1.275, 9.603], [5.198, 9.422, 12.305], [0.126, 8.715, 9.091], [1.358, 8.035, 11.922], [2.529, 9.743, 5.806], [4.146, 4.885, 9.894], [0.84, 8.974, 7.61], [9.648, 7.411, 9.023], [9.82, 1.981, 8.138], [0.315, 0.647, 6.118], [1.13, 8.487, 10.357], [5.934, 2.507, 5.712], [5.158, 8.145, 8.477], [8.181, 2.131, 12.076], [2.018, 6.509, 11.891], [3.21, 1.112, 9.146], [6.65, 1.793, 12.547], [5.305, 6.587, 8.094], [1.539, 3.058, 10.688], [7.894, 6.068, 7.614], [5.321, 4.108, 10.705], [7.062, 10.428, 5.666], [6.062, 2.898, 9.926], [6.581, 5.103, 5.554], [7.075, 1.338, 7.864], [5.059, 8.904, 5.429], [7.426, 7.683, 5.594], [5.1, 8.36, 10.044], [2.331, 9.04, 12.724], [6.142, 0.251, 10.183], [8.008, 5.085, 11.206], [0.003, 4.905, 6.141], [1.467, 10.311, 6.891], [2.9, 5.617, 5.936], [6.392, 8.9, 7.734], [5.436, 4.038, 6.02], [4.806, 3.647, 12.147], [6.428, 5.261, 10.911], [0.928, 4.564, 10.403], [0.161, 3.307, 5.988], [8.515, 2.015, 5.815], [8.398, 6.424, 11.958], [1.94, 3.564, 12.238], [8.422, 1.621, 10.484], [2.816, 2.508, 9.883], [1.241, 5.083, 11.961], [6.076, 1.493, 9.126], [7.073, 1.446, 6.246], [10.377, 5.223, 7.74], [4.625, 1.343, 8.444], [3.629, 8.592, 6.1], [8.769, 4.926, 9.801], [6.535, 8.962, 6.095], [9.963, 1.967, 6.518], [4.356, 5.309, 8.359], [0.468, 1.86, 10.523], [9.2, 5.596, 5.42], [5.192, 2.347, 13.061], [3.505, 10.453, 10.269], [4.945, 9.813, 10.765], [9.84, 10.138, 9.448], [1.372, 5.433, 5.468], [4.016, 4.548, 5.348], [2.956, 5.472, 7.561], [5.168, 4.098, 7.635], [2.117, 0.875, 7.965], [0.11, 5.225, 13.095], [3.246, 7.139, 5.528], [9.157, 5.873, 8.593], [8.302, 3.758, 12.081], [4.338, 8.414, 23.27], [1.254, 2.029, 19.03], [0.84, 11.229, 23.225], [3.815, 9.896, 13.68], [4.562, 8.532, 15.027], [0.84, 4.609, 21.735], [4.34, 9.86, 21.748], [0.777, 9.948, 19.676], [6.092, 6.024, 21.254], [6.306, 7.049, 18.845], [8.0, 9.932, 19.68], [6.12, 8.898, 18.085], [4.339, 4.608, 21.737], [8.321, 7.3, 19.196], [9.525, 3.451, 18.458], [6.092, 11.274, 21.264], [0.839, 5.974, 23.21], [7.837, 11.228, 23.224], [7.842, 5.975, 23.21], [2.59, 6.022, 21.254], [1.042, 4.817, 19.633], [3.97, 1.995, 18.649], [6.222, 10.696, 19.075], [7.837, 3.17, 23.266], [5.784, 3.599, 17.172], [7.837, 8.415, 23.269], [5.253, 2.816, 14.6], [6.088, 7.27, 22.84], [9.591, 8.867, 18.736], [4.337, 3.168, 23.268], [0.84, 9.862, 21.75], [2.554, 3.564, 18.536], [6.067, 3.517, 19.07], [2.59, 3.494, 21.453], [9.59, 8.748, 21.458], [7.839, 9.861, 21.749], [9.588, 11.274, 21.268], [9.588, 5.494, 18.94], [6.088, 8.747, 21.457], [2.589, 11.275, 21.266], [9.588, 7.269, 22.84], [9.588, 2.027, 22.849], [2.589, 7.27, 22.84], [0.483, 7.313, 18.9], [2.366, 6.624, 19.199], [0.839, 3.17, 23.265], [9.654, 1.662, 19.187], [6.089, 2.023, 22.847], [9.222, 1.387, 13.014], [2.538, 10.897, 19.127], [10.467, 7.994, 12.749], [2.534, 5.443, 17.693], [9.652, 10.872, 17.778], [9.333, 5.668, 17.032], [4.276, 4.419, 19.62], [9.588, 3.495, 21.455], [4.343, 11.226, 23.222], [4.243, 7.236, 18.89], [4.34, 5.974, 23.21], [6.704, 6.531, 17.013], [4.362, 10.102, 19.707], [3.769, 0.425, 15.468], [4.5, 9.417, 16.79], [9.59, 6.022, 21.253], [6.087, 3.495, 21.454], [7.838, 4.61, 21.736], [2.59, 8.748, 21.458], [7.314, 1.947, 19.135], [4.51, 2.162, 16.341], [2.589, 2.025, 22.848], [5.645, 0.617, 17.154], [0.839, 8.415, 23.269], [7.521, 4.828, 19.52], [9.519, 6.61, 13.281], [-0.163, 9.993, 15.528], [4.183, 5.558, 15.87], [6.037, 6.853, 13.382], [2.783, 3.061, 16.618], [8.342, 6.938, 16.346], [4.065, 1.22, 12.871], [0.567, 2.607, 14.279], [2.719, 9.633, 17.605], [8.32, 9.559, 12.23], [9.114, 8.444, 16.861], [8.351, 3.516, 16.177], [8.465, 6.864, 14.615]]}, "run_times": ["melt and quench of 2 cells with the learned potential PET-MAD, 64 runs (158 atoms): 2,006 to 5,754 s each on 4 vCPUs (AMD EPYC, Intel Xeon).", "r²SCAN relaxation, 123 runs (158 atoms): 98 to 1,261 s each on 16 vCPUs (AMD EPYC, Intel Xeon).", "HSE06 single point, 4 runs (158 atoms): 378 to 661 s each on 16 vCPUs (AMD EPYC, Intel Xeon)."]}